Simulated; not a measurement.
{"series": "Ions by the loss of OH from MMe2(OH), in the gas", "what_changes": "the central atom, M", "about": "These values are gathered from the members' own records, and the series may have further members that aren't given here. A pair of members is compared in the methods that have both. The methods disagree on it if two put it in opposite orders, each by more than any stated margin, and it's otherwise too close to tell if one is within that margin. Signs are counted likewise. A percentage is null where the mean size is within the margin. Agreement between methods doesn't show that they're right.", "quantities": [{"quantity": "the threshold at 0 K of dissociative attachment, with the electron on what is lost, in eV", "methods_and_checks": ["A threshold is the least energy that an electron has to bring for the parts at rest, with no barrier or resonance calculated, and a negative one means that the step gives out energy. Single points in PySCF, in a triple-zeta basis with diffuse functions (quadruple zeta for CCSD(T)), on ωB97X-D3(BJ) structures, with a shared spin–orbit shift and, unless the value is vertical, zero-point energy. A member may never have been made. Each ion has the lowest form that any start reached. Other isomers weren't searched for, and may lie lower. Thresholds of attachment aren't checked against measurements."], "members": [{"member": "e⁻ + ScMe2(OH) → ScMe2 + OH⁻", "ωB97M-V": 3.81, "PBE0-D3(BJ)": 3.75, "r²SCAN-D4": 3.75, "B2GP-PLYP-D3(BJ)": 3.85, "CCSD(T)": 3.96}, {"member": "e⁻ + YMe2(OH) → YMe2 + OH⁻", "ωB97M-V": 3.8, "PBE0-D3(BJ)": 3.64, "r²SCAN-D4": 3.62, "B2GP-PLYP-D3(BJ)": 3.67, "CCSD(T)": 3.75}, {"member": "e⁻ + LaMe2(OH) → LaMe2 + OH⁻", "ωB97M-V": 3.7, "PBE0-D3(BJ)": 3.54, "r²SCAN-D4": 3.51, "B2GP-PLYP-D3(BJ)": 3.52, "CCSD(T)": 3.55}, {"member": "e⁻ + BMe2(OH) → BMe2 + OH⁻", "ωB97M-V": 4.72, "PBE0-D3(BJ)": 4.62, "r²SCAN-D4": 4.5, "B2GP-PLYP-D3(BJ)": 4.59, "CCSD(T)": 4.62}, {"member": "e⁻ + AlMe2(OH) → AlMe2 + OH⁻", "ωB97M-V": 3.97, "PBE0-D3(BJ)": 3.79, "r²SCAN-D4": 3.8, "B2GP-PLYP-D3(BJ)": 3.86, "CCSD(T)": 3.88}, {"member": "e⁻ + GaMe2(OH) → GaMe2 + OH⁻", "ωB97M-V": 2.94, "PBE0-D3(BJ)": 2.93, "r²SCAN-D4": 2.92, "B2GP-PLYP-D3(BJ)": 2.95, "CCSD(T)": 2.99}, {"member": "e⁻ + InMe2(OH) → InMe2 + OH⁻", "ωB97M-V": 2.29, "PBE0-D3(BJ)": 2.25, "r²SCAN-D4": 2.24, "B2GP-PLYP-D3(BJ)": 2.23, "CCSD(T)": 2.27}, {"member": "e⁻ + SiMe2(OH) → SiMe2 + OH⁻", "ωB97M-V": 2.47, "PBE0-D3(BJ)": 2.78, "r²SCAN-D4": 2.89, "B2GP-PLYP-D3(BJ)": 2.61, "CCSD(T)": 2.51}, {"member": "e⁻ + SnMe2(OH) → SnMe2 + OH⁻", "ωB97M-V": 1.11, "PBE0-D3(BJ)": 1.23, "r²SCAN-D4": 1.31, "B2GP-PLYP-D3(BJ)": 1.05, "CCSD(T)": 1.05}], "agreement": {"margin": 0.05, "all methods": {"on_each_member's_sign": {"agree": 9, "disagree": 0}, "on_each_pair's_order": {"agree": 33, "disagree": 1, "too_close_to_tell": 2}}, "PBE0-D3(BJ) against ωB97M-V": {"on_each_member's_sign": {"agree": 9, "disagree": 0}, "on_each_pair's_order": {"agree": 34, "disagree": 0, "too_close_to_tell": 2}, "mean_difference": -0.0311, "mean_absolute_difference_as_percent_of_the_mean_size": 4.0, "mean_absolute_difference_in_changes_between_members_as_percent_of_their_mean_size": 13.7}, "r²SCAN-D4 against ωB97M-V": {"on_each_member's_sign": {"agree": 9, "disagree": 0}, "on_each_pair's_order": {"agree": 33, "disagree": 0, "too_close_to_tell": 3}, "mean_difference": -0.03, "mean_absolute_difference_as_percent_of_the_mean_size": 5.2, "mean_absolute_difference_in_changes_between_members_as_percent_of_their_mean_size": 18.1}, "B2GP-PLYP-D3(BJ) against ωB97M-V": {"on_each_member's_sign": {"agree": 9, "disagree": 0}, "on_each_pair's_order": {"agree": 34, "disagree": 0, "too_close_to_tell": 2}, "mean_difference": -0.0533, "mean_absolute_difference_as_percent_of_the_mean_size": 3.0, "mean_absolute_difference_in_changes_between_members_as_percent_of_their_mean_size": 9.2}, "CCSD(T) against ωB97M-V": {"on_each_member's_sign": {"agree": 9, "disagree": 0}, "on_each_pair's_order": {"agree": 34, "disagree": 1, "too_close_to_tell": 1}, "mean_difference": -0.0256, "mean_absolute_difference_as_percent_of_the_mean_size": 2.5, "mean_absolute_difference_in_changes_between_members_as_percent_of_their_mean_size": 8.5}}}, {"quantity": "the threshold at 0 K of dissociative ionisation, in eV", "methods_and_checks": ["A threshold is the least energy that an electron has to bring for the parts at rest, with no barrier or resonance calculated, and a negative one means that the step gives out energy. Single points in PySCF, in a triple-zeta basis with diffuse functions (quadruple zeta for CCSD(T)), on ωB97X-D3(BJ) structures, with a shared spin–orbit shift and, unless the value is vertical, zero-point energy. A member may never have been made. Each ion has the lowest form that any start reached. Other isomers weren't searched for, and may lie lower. The check that follows covers only the members that are marked as within it. On 16 measured thresholds of dissociative ionisation (of halomethanes, three hydrides and three carbonyls), ωB97M-V is off by a mean of 0.25 eV (2.1%), which passes the limit of 3% that was set beforehand, as do its trends."], "members": [{"member": "e⁻ + ScMe2(OH) → ScMe2⁺ + OH + 2 e⁻", "ωB97M-V": 11.52, "PBE0-D3(BJ)": 11.35, "r²SCAN-D4": 11.34, "B2GP-PLYP-D3(BJ)": 11.64, "CCSD(T)": 11.81}, {"member": "e⁻ + YMe2(OH) → YMe2⁺ + OH + 2 e⁻", "ωB97M-V": 11.18, "PBE0-D3(BJ)": 10.95, "r²SCAN-D4": 10.94, "B2GP-PLYP-D3(BJ)": 11.16, "CCSD(T)": 11.31}, {"member": "e⁻ + LaMe2(OH) → LaMe2⁺ + OH + 2 e⁻", "ωB97M-V": 10.51, "PBE0-D3(BJ)": 10.32, "r²SCAN-D4": 10.32, "B2GP-PLYP-D3(BJ)": 10.49, "CCSD(T)": 10.55}, {"member": "e⁻ + BMe2(OH) → BMe2⁺ + OH + 2 e⁻", "ωB97M-V": 12.29, "PBE0-D3(BJ)": 12.27, "r²SCAN-D4": 12.22, "B2GP-PLYP-D3(BJ)": 12.32, "CCSD(T)": 12.46}, {"member": "e⁻ + AlMe2(OH) → AlMe2⁺ + OH + 2 e⁻", "ωB97M-V": 11.67, "PBE0-D3(BJ)": 11.57, "r²SCAN-D4": 11.68, "B2GP-PLYP-D3(BJ)": 11.7, "CCSD(T)": 11.83}, {"member": "e⁻ + GaMe2(OH) → GaMe2⁺ + OH + 2 e⁻", "ωB97M-V": 10.53, "PBE0-D3(BJ)": 10.42, "r²SCAN-D4": 10.54, "B2GP-PLYP-D3(BJ)": 10.56, "CCSD(T)": 10.72}, {"member": "e⁻ + InMe2(OH) → InMe2⁺ + OH + 2 e⁻", "ωB97M-V": 9.81, "PBE0-D3(BJ)": 9.64, "r²SCAN-D4": 9.75, "B2GP-PLYP-D3(BJ)": 9.76, "CCSD(T)": 9.9}, {"member": "e⁻ + SiMe2(OH) → SiMe2⁺ + OH + 2 e⁻", "ωB97M-V": 11.92, "PBE0-D3(BJ)": 11.92, "r²SCAN-D4": 11.99, "B2GP-PLYP-D3(BJ)": 11.99, "CCSD(T)": 12.13}, {"member": "e⁻ + SnMe2(OH) → SnMe2⁺ + OH + 2 e⁻", "ωB97M-V": 10.47, "PBE0-D3(BJ)": 10.37, "r²SCAN-D4": 10.48, "B2GP-PLYP-D3(BJ)": 10.45, "CCSD(T)": 10.59}], "agreement": {"margin": 0.05, "all methods": {"on_each_member's_sign": {"agree": 9, "disagree": 0}, "on_each_pair's_order": {"agree": 32, "disagree": 0, "too_close_to_tell": 4}}, "PBE0-D3(BJ) against ωB97M-V": {"on_each_member's_sign": {"agree": 9, "disagree": 0}, "on_each_pair's_order": {"agree": 33, "disagree": 0, "too_close_to_tell": 3}, "mean_difference": -0.121, "mean_absolute_difference_as_percent_of_the_mean_size": 1.1, "mean_absolute_difference_in_changes_between_members_as_percent_of_their_mean_size": 9.3}, "r²SCAN-D4 against ωB97M-V": {"on_each_member's_sign": {"agree": 9, "disagree": 0}, "on_each_pair's_order": {"agree": 34, "disagree": 0, "too_close_to_tell": 2}, "mean_difference": -0.0711, "mean_absolute_difference_as_percent_of_the_mean_size": 0.8, "mean_absolute_difference_in_changes_between_members_as_percent_of_their_mean_size": 13.1}, "B2GP-PLYP-D3(BJ) against ωB97M-V": {"on_each_member's_sign": {"agree": 9, "disagree": 0}, "on_each_pair's_order": {"agree": 34, "disagree": 0, "too_close_to_tell": 2}, "mean_difference": 0.0189, "mean_absolute_difference_as_percent_of_the_mean_size": 0.4, "mean_absolute_difference_in_changes_between_members_as_percent_of_their_mean_size": 6.3}, "CCSD(T) against ωB97M-V": {"on_each_member's_sign": {"agree": 9, "disagree": 0}, "on_each_pair's_order": {"agree": 33, "disagree": 0, "too_close_to_tell": 3}, "mean_difference": 0.156, "mean_absolute_difference_as_percent_of_the_mean_size": 1.4, "mean_absolute_difference_in_changes_between_members_as_percent_of_their_mean_size": 8.8}}}, {"quantity": "the threshold at 0 K of dissociative attachment, with the electron on what remains, in eV", "methods_and_checks": ["A threshold is the least energy that an electron has to bring for the parts at rest, with no barrier or resonance calculated, and a negative one means that the step gives out energy. Single points in PySCF, in a triple-zeta basis with diffuse functions (quadruple zeta for CCSD(T)), on ωB97X-D3(BJ) structures, with a shared spin–orbit shift and, unless the value is vertical, zero-point energy. A member may never have been made. Each ion has the lowest form that any start reached. Other isomers weren't searched for, and may lie lower. Thresholds of attachment aren't checked against measurements."], "members": [{"member": "e⁻ + ScMe2(OH) → ScMe2⁻ + OH", "note": "In the reference determinant of CCSD(T), ScMe2⁻ is a mixture of spins (⟨S²⟩ is 0.45, against 0.00 for a pure singlet), which makes CCSD(T) less sure.", "ωB97M-V": 4.79, "PBE0-D3(BJ)": 4.67, "r²SCAN-D4": 4.63, "B2GP-PLYP-D3(BJ)": 4.81, "CCSD(T)": 4.78}, {"member": "e⁻ + YMe2(OH) → YMe2⁻ + OH", "ωB97M-V": 4.6, "PBE0-D3(BJ)": 4.41, "r²SCAN-D4": 4.52, "B2GP-PLYP-D3(BJ)": 4.5, "CCSD(T)": 4.4}, {"member": "e⁻ + LaMe2(OH) → LaMe2⁻ + OH", "ωB97M-V": 4.59, "PBE0-D3(BJ)": 4.41, "r²SCAN-D4": 4.53, "B2GP-PLYP-D3(BJ)": 4.45, "CCSD(T)": 4.33}, {"member": "e⁻ + BMe2(OH) → BMe2⁻ + OH", "ωB97M-V": 6.37, "PBE0-D3(BJ)": 6.31, "r²SCAN-D4": 6.27, "B2GP-PLYP-D3(BJ)": 6.37, "CCSD(T)": 6.23}, {"member": "e⁻ + AlMe2(OH) → AlMe2⁻ + OH", "ωB97M-V": 4.75, "PBE0-D3(BJ)": 4.59, "r²SCAN-D4": 4.7, "B2GP-PLYP-D3(BJ)": 4.79, "CCSD(T)": 4.68}, {"member": "e⁻ + GaMe2(OH) → GaMe2⁻ + OH", "ωB97M-V": 3.67, "PBE0-D3(BJ)": 3.63, "r²SCAN-D4": 3.65, "B2GP-PLYP-D3(BJ)": 3.75, "CCSD(T)": 3.71}, {"member": "e⁻ + InMe2(OH) → InMe2⁻ + OH", "ωB97M-V": 2.76, "PBE0-D3(BJ)": 2.68, "r²SCAN-D4": 2.68, "B2GP-PLYP-D3(BJ)": 2.74, "CCSD(T)": 2.73}, {"member": "e⁻ + SiMe2(OH) → SiMe2⁻ + OH", "ωB97M-V": 3.85, "PBE0-D3(BJ)": 3.81, "r²SCAN-D4": 3.85, "B2GP-PLYP-D3(BJ)": 3.94, "CCSD(T)": 3.84}, {"member": "e⁻ + SnMe2(OH) → SnMe2⁻ + OH", "ωB97M-V": 2.1, "PBE0-D3(BJ)": 2.02, "r²SCAN-D4": 2.04, "B2GP-PLYP-D3(BJ)": 2.08, "CCSD(T)": 2.07}], "agreement": {"margin": 0.05, "all methods": {"on_each_member's_sign": {"agree": 9, "disagree": 0}, "on_each_pair's_order": {"agree": 34, "disagree": 1, "too_close_to_tell": 1}}, "PBE0-D3(BJ) against ωB97M-V": {"on_each_member's_sign": {"agree": 9, "disagree": 0}, "on_each_pair's_order": {"agree": 34, "disagree": 0, "too_close_to_tell": 2}, "mean_difference": -0.106, "mean_absolute_difference_as_percent_of_the_mean_size": 2.5, "mean_absolute_difference_in_changes_between_members_as_percent_of_their_mean_size": 4.8}, "r²SCAN-D4 against ωB97M-V": {"on_each_member's_sign": {"agree": 9, "disagree": 0}, "on_each_pair's_order": {"agree": 34, "disagree": 0, "too_close_to_tell": 2}, "mean_difference": -0.0678, "mean_absolute_difference_as_percent_of_the_mean_size": 1.6, "mean_absolute_difference_in_changes_between_members_as_percent_of_their_mean_size": 3.7}, "B2GP-PLYP-D3(BJ) against ωB97M-V": {"on_each_member's_sign": {"agree": 9, "disagree": 0}, "on_each_pair's_order": {"agree": 34, "disagree": 0, "too_close_to_tell": 2}, "mean_difference": -0.00556, "mean_absolute_difference_as_percent_of_the_mean_size": 1.4, "mean_absolute_difference_in_changes_between_members_as_percent_of_their_mean_size": 6.2}, "CCSD(T) against ωB97M-V": {"on_each_member's_sign": {"agree": 9, "disagree": 0}, "on_each_pair's_order": {"agree": 34, "disagree": 0, "too_close_to_tell": 2}, "mean_difference": -0.0789, "mean_absolute_difference_as_percent_of_the_mean_size": 2.1, "mean_absolute_difference_in_changes_between_members_as_percent_of_their_mean_size": 7.9}}}]}